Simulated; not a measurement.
{"formula": "Ca2RhPt3Sb4", "space_group": "P-4m2", "property": "optical response and colour of a metal", "method": {"name": "r²SCAN", "program": "dft", "known_error": "In our tests on 21 metals, its reflectance near 633 nm missed the measured one by 4 percentage points in the median, but by 19 to 28 in copper, TiN and AuAl₂, and in an earlier test by 38 in VN."}, "notes": ["The spectrum is that of independent particles, without local fields or spin–orbit coupling. The free electrons' damping isn't calculated, but taken as 0.1 eV. The transitions between bands are smeared by 0.1 eV, and their lifetimes, which would smooth peaks and dips, are left out.", "A reflectance is a flat surface's at normal incidence, and the colour is that of its mirror reflection in daylight. They and ε are means over polarisations. The film is free-standing and has that mean ε, and the sunlight is AM1.5G. The sphere is far smaller than the wavelength, and a value for a range is a mean over photon energy.", "The lowest plasmon is taken as the first energy at which ε₁ rises through zero with an ε₂ under 2, or under 5 if that zero is sharp. The strongest peak of energy loss can lie far higher. Over 8 eV ε₁ often grazes zero, so the plasmon can be many eV wide, and another zero could have counted. Its energy hasn't been tested against measurement."], "values": {"unscreened_plasma_energy_of_free_electrons_eV": 3.92, "least_unscreened_plasma_energy_over_polarisations_eV": 3.05, "polarisation_of_plasmon_and_onset": "across c", "lowest_plasmon_eV": 13.83, "interband_onset_eV": null, "reflectance_percent": {"450 nm": 38, "550 nm": 44, "633 nm": 52, "650 nm": 54}, "permittivity_at_633_nm": {"ε1": -3.8, "ε2": 10}, "interband_ε2": {"0.5 eV": 61, "0.75 eV": 38, "1 eV": 31, "1.25 eV": 22, "1.5 eV": 19, "2 eV": 9.6, "3 eV": 9.3, "5 eV": 8.4}, "plasmonic_quality_−ε1/ε2_at_633_nm": 0.38, "colour_CIELAB": {"L*": 72, "a*": 4, "b*": 7, "C*": 8}, "sunlight_absorbed_by_an_opaque_piece_percent": 43, "daylight_through_a_10_nm_film_percent": 42, "width_of_hyperbolic_range_eV": 0.0, "absorption_of_a_small_sphere_in_water_um2_per_um3": {"400 to 700 nm": 24, "700 to 1350 nm": 6.6}, "mean_interband_ε2_from_800_to_2500_nm": 31}, "structure": {"cell": {"a": 4.57, "c": 10.719}, "sites": [["Ca", "2g", 0, 0.5, 0.2351], ["Rh", "1a", 0, 0, 0], ["Pt", "1b", 0.5, 0.5, 0], ["Pt", "2g", 0, 0.5, 0.6328], ["Sb", "1c", 0.5, 0.5, 0.5], ["Sb", "1d", 0, 0, 0.5], ["Sb", "2g", 0, 0.5, 0.8741]], "relaxed_in": "r²SCAN", "starting_structure": "a calculated one from the Alexandria database"}, "ground_state": {"method": "r²SCAN", "program": "dft", "energy_above_hull_meV_per_atom": 105, "magnetic_order": "none"}, "notes_on_the_results": {"notes": ["The free electrons' plasma energy is 3.92 eV (4.3 across c and 3.0 along c). The plasmon is given for light polarised across c, where the crystal conducts best. That polarisation's ε₁ first rises through zero at 2.43 eV, but with an ε₂ of 8.9 that is too damped to count as a plasmon. The lowest zero that is sharp, or has little loss, is the plasmon at 13.83 eV.", "Up to 8 eV, the mean ε₂ of the transitions between bands has a local peak of 8.6 at 4.8 eV. For light polarised across c, the ε₂ of the transitions between bands is already over 1 at 0.3 eV, the lowest energy that is looked at, so no onset is given. A clear window, in which it stays under 1 just above the plasmon, is looked for only where the plasmon lies under 5 eV.", "At 633 nm, depending on the polarisation, it reflects 51% across c and 54% along c, a contrast of 3 points.", "The absorption of a small sphere of it in water has no strong, clear peak between 0.5 and 5 eV, but rises to 50 μm² per μm³ by 5 eV. The sphere's plasmon needs ε₁ near −3.5 and a small ε₂.", "From 6.66 eV to 7.28 eV, ε₁ is negative for one polarisation and positive for another, and that is the widest of several such stretches. But to count as hyperbolic it has to be larger in size than ε₂ in both, and no such range is 0.05 eV wide. Within that stretch it comes nearest at 7.14 eV, where ε is −0.61 + 6.3i across c and 0.59 + 6.2i along c."]}, "run_times": {"this_property": ["r²SCAN single point with independent-particle optics (10 atoms, 256 k-points, 128-point k-mesh for the optics, 172 bands, k·p interpolation between the k-points): 4.5 min on 4 vCPUs (Intel Xeon)."]}}